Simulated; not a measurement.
{"formula": "Nb5VMn4", "space_group": "P4/mmm", "property": "electric field gradients and quadrupole couplings", "method": {"name": "r²SCAN", "program": "dft", "known_error": "In our tests on 74 crystals, none a known magnet or with a U, 83 quadrupole couplings lay typically 10% from the measured ones, but small ones can be far off, and in four salts with nearly degenerate d orbitals Fe's Mössbauer splittings were mostly 1.6 to 3 times too large."}, "notes": ["The gradients are for atoms at rest. Vzz is the tensor's principal value of largest size. A coupling is the size of eQVzz/h, for the isotope's tabulated quadrupole moment Q (Stone, IAEA, INDC(NDS)-0833, 2021). A site's number counts its element's sites in the structure's order.", "The gradients are those of the magnetic state, whose order, uneven filling of the orbitals or slight distortion can give a site a gradient or an asymmetry that the structure's symmetry forbids. Where it makes a site's atoms differ, the largest is given. An NQR line leaves out the hyperfine field of that order, which would split it.", "The remaining notes are on the crystal's structure and ground state.", "r²SCAN can give a metal moments that are too large, or that the real one lacks, and can choose the wrong order."], "caution": "Some of these results are doubtful; see the notes after them.", "structure": {"cell": {"a": 3.063, "c": 15.492}, "sites": [["Nb", "1a", 0, 0, 0], ["Nb", "2g", 0, 0, 0.1966], ["Nb", "2g", 0, 0, 0.3931], ["V", "1d", 0.5, 0.5, 0.5], ["Mn", "2h", 0.5, 0.5, 0.0983], ["Mn", "2h", 0.5, 0.5, 0.2948]], "relaxed_in": "r²SCAN", "starting_structure": "a calculated one from the Alexandria database"}, "values": {"sites": {"Nb1": {"Vzz_1e21_V_per_m2": 0.12, "asymmetry": 0.0, "Vzz_axis": "along c", "isotope": "93Nb", "quadrupole_coupling_size_MHz": 0.918, "highest_NQR_line_MHz": 0.153}, "Nb2": {"Vzz_1e21_V_per_m2": -0.11, "asymmetry": 0.0, "Vzz_axis": "along c", "isotope": "93Nb", "quadrupole_coupling_size_MHz": 0.85, "highest_NQR_line_MHz": 0.142}, "Nb3": {"Vzz_1e21_V_per_m2": 0.62, "asymmetry": 0.0, "Vzz_axis": "along c", "isotope": "93Nb", "quadrupole_coupling_size_MHz": 4.79, "highest_NQR_line_MHz": 0.799}, "V": {"Vzz_1e21_V_per_m2": 2.22, "asymmetry": 0.0, "isotope": "51V", "quadrupole_coupling_size_MHz": 2.79, "highest_NQR_line_MHz": 0.598}, "Mn1": {"Vzz_1e21_V_per_m2": -0.27, "asymmetry": 0.0, "isotope": "55Mn", "quadrupole_coupling_size_MHz": 2.18, "highest_NQR_line_MHz": 0.655}, "Mn2": {"Vzz_1e21_V_per_m2": -0.82, "asymmetry": 0.0, "isotope": "55Mn", "quadrupole_coupling_size_MHz": 6.57, "highest_NQR_line_MHz": 1.97}}}, "ground_state": {"method": "r²SCAN", "program": "dft", "energy_above_hull_meV_per_atom": 88, "magnetic_order": "antiferromagnetic"}, "notes_on_the_results": {"notes": ["At Nb1, a coarser mesh of k-points changes the gradient by 15%.", "At Nb2, a coarser mesh of k-points changes the gradient by 26%.", "At Nb3, a coarser mesh of k-points changes the gradient by 9%.", "By Löwdin's projections, Nb1's d orbitals hold 4.36 electrons, and dxy + dx²−y² − (dxz + dyz)/2 − dz² is +0.01, with z along the axis of Vzz; Nb2's d orbitals hold 4.36 electrons, and dxy + dx²−y² − (dxz + dyz)/2 − dz² is −0.01, with z along the axis of Vzz; Nb3's d orbitals hold 4.43 electrons, and dxy + dx²−y² − (dxz + dyz)/2 − dz² is +0.01, with z along the axis of Vzz. These counts move charge from anions to cations, so they compare only between sites with like neighbours, and to about 0.03 electron. A positive imbalance makes Vzz more positive, but uneven p orbitals, which aren't counted, often outweigh it.", "At V, Mn1 and Mn2, a coarser mesh of k-points may change the gradient by up to a quarter, or by 0.04 × 10²¹ V/m² where it is small."]}, "run_times": {"this_property": ["r²SCAN single point with electric field gradients, 2 runs (20 atoms, spin-polarised): 60 s (288 k-points) and 68 s (675 k-points) on 16 vCPUs (AMD EPYC).", "r²SCAN single point (20 atoms, 288 k-points, spin-polarised): 62 s on 16 vCPUs (AMD EPYC).", "Together these used 51 vCPU-minutes."]}}